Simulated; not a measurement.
{"material": "amorphous In₆₀Zn₂₇Ga₁₃ oxide", "nominal_atomic_percent": {"Ga": 5.5, "In": 25.37, "O": 57.72, "Zn": 11.42}, "how_its_cells_were_made": "The learned potential PET-MAD-S 1.6 cooled 6 melts of about 100 atoms (starting temperature 2900 to 3300 K) at 65 to 210 K/ps, with its pressure corrected to DFT's, to 45% of their starting temperature, and then to 300 K in a few ps. VASP, in r²SCAN+rVV10 without spin, then relaxed each glass's atoms and volume at 0 K. Springs kept the hot anions from pairing. So fast a quench leaves more disorder than a real glass has, and the composition may really crystallise or unmix.", "cell": "Number 4 of 6. One cell's values scatter about the glass's.", "atoms_in_the_cell": {"Ga": 6, "In": 26, "O": 60, "Zn": 12}, "structure": {"method": "A learned potential's quench, last relaxed in r²SCAN+rVV10 by our DFT code.", "cubic_cell_side_angstrom": 11.005, "positions_angstrom": {"Ga": [[6.46, 9.25, 3.52], [7.97, 9.69, 9.18], [8.97, 2.57, 4.88], [6.54, 3.87, 1.02], [8.53, 4.21, 9.82], [9.29, 5.89, 5.5]], "In": [[3.89, 1.57, 0.84], [3.88, 5.37, 0.56], [8.99, 9.39, 5.92], [5.5, 2.75, 9.43], [2.6, 7.35, 9.12], [9.5, 3.8, 2.07], [4.89, 10.42, 9.12], [0.77, 4.85, 4.0], [6.17, 5.84, 3.53], [1.14, 9.78, 1.24], [1.08, 4.0, 10.75], [9.62, 6.67, 8.54], [1.34, 1.96, 5.36], [8.14, 7.05, 0.99], [2.84, 3.98, 7.29], [5.03, 8.47, 0.99], [2.78, 10.15, 6.51], [3.71, 0.13, 3.62], [6.2, 6.97, 9.34], [10.66, 0.34, 7.6], [3.81, 3.67, 3.73], [10.68, 3.56, 7.7], [3.21, 7.59, 3.71], [9.83, 1.11, 10.71], [5.21, 1.8, 6.28], [6.84, 4.46, 6.7]], "O": [[7.06, 9.24, 5.23], [4.35, 7.22, 10.23], [0.07, 9.6, 6.46], [10.85, 6.69, 4.81], [9.72, 1.97, 8.71], [9.81, 9.54, 3.97], [4.46, 1.86, 2.9], [2.73, 5.48, 4.06], [4.61, 9.38, 3.02], [1.43, 8.42, 10.78], [5.65, 4.67, 10.53], [5.17, 4.5, 2.22], [3.35, 2.63, 5.61], [0.17, 5.12, 1.91], [8.04, 0.11, 10.38], [9.19, 4.91, 7.1], [3.01, 6.04, 7.46], [8.31, 3.2, 0.34], [4.97, 10.43, 0.24], [0.62, 7.4, 8.27], [1.44, 2.87, 3.47], [1.7, 0.85, 7.22], [2.39, 0.37, 1.72], [5.93, 2.12, 0.46], [1.35, 8.47, 2.86], [2.3, 8.42, 5.44], [1.01, 4.03, 6.15], [6.85, 8.24, 10.95], [10.32, 4.73, 9.55], [4.86, 3.5, 7.62], [9.06, 1.96, 3.15], [7.74, 5.12, 1.96], [6.78, 7.66, 2.57], [7.23, 10.59, 2.51], [6.06, 6.29, 7.41], [10.03, 7.67, 1.37], [9.65, 4.27, 4.35], [1.56, 3.18, 8.81], [4.51, 10.97, 5.61], [6.39, 9.03, 8.48], [3.86, 7.01, 1.84], [2.92, 3.45, 0.67], [7.4, 3.44, 8.59], [5.29, 4.49, 5.1], [1.97, 5.86, 10.64], [10.27, 1.81, 5.99], [3.79, 1.31, 9.71], [3.22, 9.36, 8.38], [7.4, 2.45, 5.95], [8.93, 7.47, 6.69], [5.99, 1.01, 8.15], [7.53, 5.91, 5.1], [5.03, 7.24, 4.77], [1.87, 0.1, 4.56], [8.08, 6.03, 9.93], [10.92, 2.6, 0.71], [9.37, 8.55, 9.49], [0.44, 0.03, 9.64], [10.56, 0.09, 1.52], [8.64, 10.66, 7.6]], "Zn": [[10.42, 7.78, 3.21], [0.83, 7.59, 6.38], [0.69, 6.78, 0.83], [2.0, 1.24, 9.13], [9.08, 10.99, 2.81], [7.89, 1.54, 7.86], [4.35, 6.09, 6.12], [0.72, 9.61, 4.48], [0.2, 9.07, 9.43], [6.71, 0.27, 0.81], [6.68, 7.59, 6.11], [0.89, 1.64, 2.12]]}}, "density": {"method": "The volume that VASP's r²SCAN+rVV10 gave after the learned potential's quench.", "known_error": "It was 4% from the measured density (root mean square) in 45 oxide glasses and dense films.", "g_per_cm3": 6.41}, "thermal_conductivity": {"method": "Calculated by the harmonic theory of Allen and Feldman, in r²SCAN+rVV10 without spin, by our plane-wave PAW DFT code. That relaxed the cell's atoms again at its volume, to 0.003 eV/Å, and found its force constants by perturbation theory, at 500 eV and Γ. They were interpolated to 4×4×4 wavevectors, with the long-ranged forces of the Born charges. A mode's diffusivity sums its couplings to the others by the heat flux, and we gave that sum's delta function a Gaussian's standard deviation of 0.95 meV, which is four spacings of the lower half of the modes. The modes have Bose–Einstein statistics, and the structure is frozen at every temperature. Anharmonicity, the long free paths of sound waves, any electrons' heat and a film's interfaces are left out.", "known_error": "It usually reads low, and it failed its check on films. For about 55 bulk oxide glasses at room temperature, it gave a median 0.8 of the measured value, and 0.65 to 1.1 for eight in ten. About a quarter of those were measured as diffusivities, which we multiplied by our own heat capacities. For 19 oxide and nitride films the median was 0.8 too, but that range was 0.5 to 1.6, and it predicted the changes between one laboratory's films no better than assuming none. In–Zn and In–Ga–Zn oxides read 0.45 to 0.75, and no oxide of Hf or Zr could be checked. Other temperatures are nearly unchecked, and the cold values can be much lower still, as Si₃N₄'s was at 100 K.", "at_300_k_w_per_m_k": 0.772, "along_x_y_and_z_at_300_k_w_per_m_k": [0.796, 0.755, 0.764], "by_temperature_w_per_m_k": {"100 K": 0.436, "150 K": 0.572, "200 K": 0.666, "250 K": 0.729, "300 K": 0.772, "400 K": 0.823, "500 K": 0.851, "600 K": 0.867}}, "dielectric_response": {"method": "Perturbation theory in r²SCAN+rVV10 by our DFT code, on a shifted 2×2×2 mesh, with the ions' part from the harmonic modes at Γ. One soft mode can dominate that part in a cell.", "known_error": "These weren't themselves checked against measurements. In 356 oxide cells both constants were a median 2% above those of a method in VASP, whose static constant erred by about 25% against measured oxides. That one was 1.6 to 1.8 times too high for five of nine films with much La or Zr, and only 0.4 to 0.6 of the four highest measured constants, those of Nb₂O₅, SrTa₂O₆, LaLuO₃ and a bismuth borate.", "electronic_dielectric_constant": 4.33, "static_dielectric_constant": 13.9, "mean_born_charges_e": {"Ga": 2.92, "In": 3.22, "O": -2.12, "Zn": 2.13}}, "notes_on_the_results": {"remarks": ["1 of the 6 melts showed Bragg peaks at first, and ended amorphous only when cooled again, faster."]}, "run_times": ["r²SCAN+rVV10 relaxation, perturbation theory with a field and Allen–Feldman sums in our DFT code (104 atoms): 811 s on 16 vCPUs (AMD EPYC)."]}